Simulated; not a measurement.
{"material": "amorphous Si₈₈Ti₇Al₅ oxide", "family": "silicate glasses and oxynitrides", "design": {"base": "Si", "second": "Al", "second_percent": 5, "third": "Ti", "third_percent": 7, "fourth": null, "fourth_percent": 0, "nitrogen": 0}, "nominal_atomic_percent": {"Al": 1.68, "O": 66.39, "Si": 29.58, "Ti": 2.35}, "method": "The learned potential PET-MAD-S 1.6 cooled 6 melts of about 101 atoms (starting temperature 4400 to 4500 K) at 97 to 99 K/ps, with its pressure corrected to DFT's, to 45% of their starting temperature, and then to 300 K in a few ps. r²SCAN+rVV10 then relaxed each glass's atoms and volume at 0 K. Springs kept the hot anions from pairing. So fast a quench leaves more disorder than a real glass has, and the composition may really crystallise or unmix. VASP then calculated the cells in r²SCAN+rVV10 at one k-point, without spin. A learned potential proposes how the ions follow a strain or a field, and directions in which it slides are pinned. That can leave one cell's modulus a fifth too high. The moduli are Voigt's averages, an upper bound. Neighbours are counted within 1.32 times the cation's usual distance to its three nearest anions, and their means are over the cations. The mean bond length averages each kind of bond's median. The formation energy is from the elements' crystals and molecules, with no correction. The electrons' responses are plain r²SCAN's. The spectrum is of independent electrons on a finer mesh, with the empty bands raised by HSE06's shift. Tauc's line is fitted where α is 30,000 to 100,000 per cm, and no gap is given where it ends well below the cells' lowest transitions. The index is at 633 nm, from ε∞ in a finite field, with that spectrum's dispersion.", "check_against_measurements": {"summary": "Against measurements on dense films and bulk glasses of oxides and oxynitrides, this method's mean error, and its root-mean-square error in a change, were: density 1% low and 5% (45 cases); Young's modulus 18% low and 21% (29 cases); index 1% high and 3% (34 cases); dielectric constant κ 3% low and 37% (76 cases); Tauc gap 13% low and 23% (31 cases, and 1 with no value). Over amorphous materials of all sorts, they were 1% high and 2% for 50 bond lengths, and 1% high and 13% for 53 coordination numbers. No formation energy or thermal conductivity was compared.", "properties": {"density": {"bar": "met", "least_change_taken_as_resolved": "12%"}, "Young's modulus": {"bar": "missed, with an error in a change of 21% (23% among films), against a bar of 11% and 64% for predicting no change", "least_change_taken_as_resolved": "26%"}, "refractive index": {"bar": "missed, with an error in a change of 4.1% among films, against a bar of 3.5% and 19% for predicting no change", "least_change_taken_as_resolved": "7%"}, "dielectric constant κ": {"bar": "missed, with an error in a change of 37% (45% among films), against a bar of 15% and 90% for predicting no change", "least_change_taken_as_resolved": "57%"}, "Tauc gap": {"bar": "missed, with an error in a change of 23%, against a bar of 9% and 39% for predicting no change", "least_change_taken_as_resolved": "26%"}, "mean bond length": {"bar": "missed, with an error in a change of 2.7% among films, against a bar of 2% and 22% for predicting no change", "least_change_taken_as_resolved": "4%"}, "mean coordination number": {"bar": "missed, with an error in a change of 13% (15% among films), against a bar of 10% and 69% for predicting no change", "least_change_taken_as_resolved": "17%"}}}, "density_g_per_cm3": {"mean": 2.32, "standard_error": 0.024, "cells": 6}, "youngs_modulus_gpa": {"mean": 67.219, "standard_error": 3.055, "cells": 5}, "refractive_index": {"mean": 1.505, "standard_error": 0.008, "cells": 4}, "static_dielectric_constant": {"mean": 4.273, "standard_error": 0.07, "cells": 4}, "tauc_gap_ev": {"mean": 4.923, "standard_error": 0.256, "cells": 4}, "mean_coordination": {"mean": 4.034, "standard_error": 0.009, "cells": 6}, "mean_bond_length_angstrom": {"mean": 1.64, "standard_error": 0.001, "cells": 6}, "formation_energy_ev_per_atom": {"mean": -2.986, "standard_error": 0.007, "cells": 6}, "neighbours": {"Al": {"O": {"number": 4.1, "median_distance_angstrom": 1.75}}, "O": {"Al": {"number": 0.102, "median_distance_angstrom": 1.75}, "Si": {"number": 1.788, "median_distance_angstrom": 1.619}, "Ti": {"number": 0.152, "median_distance_angstrom": 1.815}}, "Si": {"O": {"number": 4.006, "median_distance_angstrom": 1.619}}, "Ti": {"O": {"number": 4.357, "median_distance_angstrom": 1.815}}}, "spectrum": {"note": "Near and below the gap it includes the defect states that so fast a quench leaves.", "photon_energy_ev": [3.9, 4.4, 4.9, 5.4, 5.9, 6.4, 6.9, 7.4, 7.9], "epsilon_2": [0.0, 0.0, 0.0, 0.012, 0.202, 0.338, 0.448, 0.481, 0.46]}, "notes_on_the_results": {"remarks": ["Cell 2 gave no elastic constants. They came out unstable, which this method's noise can cause.", "HSE06's highest filled and lowest empty levels at Γ, which may be a defect's, lie 5.79, 4.91, 5.61, 5.54 eV apart in the cells. It puts the six levels on each side of the gap 1.37 eV further apart, on average, than r²SCAN does.", "Tauc's line is fitted to the cells' mean r²SCAN spectrum of independent electrons, raised by that much, where α is 30,000 to 100,000 cm⁻¹. α first reaches 10,000 cm⁻¹ at 5.60 eV and 100,000 cm⁻¹ at 6.60 eV.", "The cells' own indices are 1.493, 1.514, 1.523, 1.490, and those cells' mean density is 2.289 g/cm³."]}, "run_times": ["melt and quench on the learned potential PET-MAD-S 1.6 (with VASP's single points, to correct its pressure), 5 runs (101 atoms): 4,836 to 6,852 s each on 4 vCPUs (AMD EPYC).", "r²SCAN+rVV10 relaxation in VASP, 6 runs (99 to 101 atoms): 394 to 4,076 s each on 16 vCPUs (AMD EPYC, Intel Xeon).", "r²SCAN response to a field in VASP, 4 runs (101 atoms): 1,915 to 2,128 s each on 16 vCPUs (AMD EPYC).", "r²SCAN+rVV10 force constants in VASP, 4 runs (101 atoms): 514 to 900 s each on 16 vCPUs (AMD EPYC).", "r²SCAN+rVV10 elastic constants in VASP, 5 runs (99 to 101 atoms): 1,132 to 1,832 s each on 16 vCPUs (AMD EPYC).", "HSE06 levels in VASP, 4 runs (101 atoms): 142 to 343 s each on 16 vCPUs (AMD EPYC).", "r²SCAN optical spectrum in VASP, 4 runs (101 atoms): 359 to 720 s each on 16 vCPUs (AMD EPYC, Intel Xeon).", "r²SCAN response to a field in VASP (again, by damped steps, as the Born charges had missed their sum rule), 2 runs (101 atoms): 1,869 to 2,246 s each on 16 vCPUs (AMD EPYC).", "r²SCAN+rVV10 elastic constants in VASP, with no result: 1,320 s on 16 vCPUs (AMD EPYC).", "melt and quench on the learned potential PET-MAD-S 1.6 (99 atoms): 7,884 s on 4 vCPUs (AMD EPYC)."]}